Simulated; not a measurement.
{"fragment": "cyclo[CCCHCHCH]", "formula": "C5H3", "covered_by": "Pt*, 20 in the cell, or 12.7 a nm²", "face": "PtSi(011)", "about": "Part of a network of reactions for the thermal atomic layer deposition of PtSi on itself. The slab was cut from the crystal at rev-vdW-DF2's lattice (a = 5.657, b = 3.626, c = 5.967 Å), and is 8.2 Å thick, with its lowest 50% of atoms held and Si outermost. In rev-vdW-DF2 it had the lowest surface energy of 37 endings of 9 low-index faces that aren't polar, each in its smallest cell, at chemical potentials midway between those of the film's equilibria with its two neighbouring solids. In rev-vdW-DF2's tests of this slab with Cl, CO and an adatom, a finer k-mesh than the energies' moved an energy of adsorption by up to 0.02 eV (1.4%), and more held layers by 0.11 eV (9.7%), where the percentages are of those energies' mean size.", "method": "Plane-wave PAW DFT in our DFT code. rev-vdW-DF2 made the structures and vibrations, from starts that learned potentials proposed, and r²SCAN+rVV10, optB88-vdW and RPBE are single points on those structures. optB88-vdW is close kin to rev-vdW-DF2, so their agreement shows little. RPBE has no dispersion, so it binds large fragments too weakly, to the slab and to each other. A star marks what is adsorbed. Energies are electronic, with no zero-point energy unless they say so. PET-MAD ran with D3 dispersion. The slab is Pt48Si48, with its lowest 48 atoms held, in a cell of 1.58 nm² by 27.5 Å, with a dipole correction. Its k-mesh is 2×2 shifted for structures and 2×2 shifted for energies, which are extrapolated from a Gaussian smearing of 0.2 eV. Each energy had a search for lower electronic states. rev-vdW-DF2's also tested for a magnet, and the other methods have spin only where it found one. In a bond or a structure the slab's atoms are marked (s) and the layer's (l), and z is from the slab's highest atom under the layer alone. Atoms count as bonded within 1.22 times the sum of their covalent radii plus 0.1 Å, and hollows of different stacking aren't told apart. Wavenumbers are with the slab held still, so by the reduced mass the stretch of a bond to one of its atoms is too low, by up to about half where that atom is much the lighter. The layer is held still too, so the stretch of a heavy atom's bond to one of its light atoms can be several times too low. The layer serves as the surface. Its atoms stay near their places in the lowest arrangement found in which all touch the slab, and none of the slab's moves by over about 1.8 Å. Each energy is taken against that layer alone. Whatever the equation names is added to the whole layer. Whether such a layer would form, or last at a process's temperature, isn't tested here.", "the_layer_alone_in_rev-vdW-DF2": {"copies_by_their_bonds": {"Pt to 1 Pt and 2 Si": 8, "Pt to 2 Pt and 2 Si": 4, "Pt to 1 Pt and 1 Si": 4, "Pt to 3 Pt and 2 Si": 4}, "contacts_of_bonding_length_between_copies": {"Pt–Pt": 40}, "it_rebuilds_the_face": "It moves atoms of the slab by up to about 1.8 Å."}, "known_errors": ["Against 9 binding energies of H, O and small molecules on Ru, Rh and Ir, derived from measurements, the mean absolute error was 0.33 eV (29% of the mean size) in rev-vdW-DF2, 0.49 (43%) in r²SCAN+rVV10, 0.33 (29%) in optB88-vdW and 0.29 (25%) in RPBE. In rev-vdW-DF2, all of them were too strong. RPBE's error is mostly that of NH₃ and two alkanes, which it binds too weakly or not at all. In rev-vdW-DF2, 7 differences between them of over 0.2 eV (0.61 on average) were 25% off, and 100% had the right sign. So rev-vdW-DF2 missed our pass mark (0.2 eV and 25%, with differences under 50% off and 85% right in sign). Trends between faces are barely tested. No measured case had a halogen, a precursor or a large ligand, or was on Mo or a compound.", "That check is of clean faces. Among spectators only two values were checked, water's binding among O on Ru and CO's barrier to burning among O on Rh (with 0.44 of a layer, against the measured 0.5), and the mean absolute error was 0.18 eV (20% of the mean size) in rev-vdW-DF2, 0.33 (37%) in r²SCAN+rVV10, 0.18 (21%) in optB88-vdW and 0.27 (30%) in RPBE. These are too few for a pass.", "A lower arrangement may exist. A fragment that is no step's reactant has seldom had such a start.", "Of 161 random states and tops on covered faces, a search twice as long from another seed found one lower by over 0.1 eV for 29 (18%), by 1.12 eV at most, and only a higher one for 25. It found one for 1 of the 2 that had none.", "In 14 random cases with no spin in the narrower cells, VASP's r²SCAN+rVV10 gave the saddles' heights over their two ends within 0.008 eV of this program's on average (1.0% of their mean size), and 0.04 eV at worst."], "search": "The learned potential PET-MAD relaxed 112 starts, and then 96 changes to the lowest. Another learned potential relaxed the lowest again, with more starts. DFT relaxed 4 of the proposed structures.", "reaction": "5 CH4(g) → cyclo[CCCHCHCH]* + 8.5 H2(g)", "its_energy_eV": {"covered": {"rev-vdW-DF2": 6.36, "r²SCAN+rVV10": 7.04, "optB88-vdW": 6.5, "RPBE": 7.98, "range": "1.62 eV, 23% of their mean size (0.68 eV without RPBE)", "signs": "agree"}, "clean": {"rev-vdW-DF2": 6.05, "r²SCAN+rVV10": 6.65, "optB88-vdW": 5.99, "RPBE": 7.08}}, "rise_from_the_clean_face_eV": {"rev-vdW-DF2": 0.31, "r²SCAN+rVV10": 0.39, "optB88-vdW": 0.51, "RPBE": 0.9, "range": "0.59 eV, 112% of their mean size (0.20 eV without RPBE)", "signs": "agree"}, "in_rev-vdW-DF2": {"bonded": "C to 2 Pt (×2); C to 1 Pt", "bonded_on_the_clean_face": "C to 1 Si (×2)", "bonds_to_the_slab_Å": {"C1–Pt(l)": [2.04, 2.26], "C2–Pt(l)": [2.0, 2.22], "C3–Pt(l)": [2.19]}, "own_bonds_Å": {"C1–C2": 1.45, "C2–C3": 1.48, "C3–H4": 1.1, "C3–C5": 1.45, "C5–H6": 1.09, "C1–C7": 1.45, "C5–C7": 1.38, "C7–H8": 1.09}, "bader_charge_e": -0.34, "bader_charges_e": {"C1": -0.2, "C2": -0.15, "C3": -0.1, "H4": 0.06, "C5": -0.03, "H6": 0.05, "C7": -0.02, "H8": 0.05}, "work_function_eV": {"the_layer_alone": 5.43, "with_it": 5.09}, "wavenumbers_cm-1": "111 179 236 276 287 351 539 594 720 790 797 826 874 992 1022 1052 1086 1144 1227 1334 1410 3020 3107 3124", "structure_Å": "C1 0.00 0.00 2.00; C2 -0.20 1.39 1.62; C3 -1.17 1.99 2.57; H4 -1.05 3.03 2.89; C5 -1.45 0.94 3.54; H6 -2.09 1.08 4.42; C7 -0.83 -0.23 3.17; H8 -0.93 -1.19 3.67; Pt(l) -1.06 0.13 0.00; Pt(l) 1.38 -1.40 1.46; Pt(l) 0.57 2.50 0.14; Pt(l) -2.85 2.22 1.18"}, "doubts": ["Some of these results are doubtful; see the notes after them."], "notes_on_the_results": {"doubts": ["cyclo[CCCHCHCH]* moves distant atoms of the slab or the layer by up to 1.25 Å, so its energy may include a change of the face itself.", "The layer itself may not last. In rev-vdW-DF2 a structure of it in which one of the slab's atoms left its site lay 0.66 eV lower, and was set aside."]}, "run_times": ["a search for a fragment's layers with the learned potential PET-MAD (128 atoms): 9,086 s on 16 vCPUs (AMD EPYC).", "anneals by molecular dynamics, and relaxations with a learned potential, and not DFT (116 atoms): 107 s on one shared H100.", "relaxations with a learned potential, and not DFT, 2 runs (116 to 124 atoms): 4 to 34 s each on one shared H100.", "rev-vdW-DF2 relaxation of a slab in our DFT code, 8 runs (116 to 124 atoms): 294 to 586 s each on 16 vCPUs (AMD EPYC, Intel Xeon).", "rev-vdW-DF2 single point on a slab in our DFT code, with a search for lower electronic states, 7 runs (116 to 124 atoms): 66 to 803 s each on 16 vCPUs (AMD EPYC, Intel Xeon).", "a search for a fragment's poses with the learned potential PET-MAD (124 atoms): 1,784 s on 16 vCPUs (Intel Xeon).", "r²SCAN+rVV10 single point on a slab in our DFT code, with a search for lower electronic states, 3 runs (116 to 124 atoms): 234 to 287 s each on 16 vCPUs (AMD EPYC).", "optB88-vdW single point on a slab in our DFT code, with a search for lower electronic states, 3 runs (116 to 124 atoms): 91 to 95 s each on 16 vCPUs (AMD EPYC, Intel Xeon).", "RPBE single point on a slab in our DFT code, with a search for lower electronic states, 3 runs (116 to 124 atoms): 47 to 247 s each on 16 vCPUs (AMD EPYC, Intel Xeon).", "rev-vdW-DF2 force constants of an adsorbate by finite differences in our DFT code, 2 runs (124 atoms): 1,407 to 1,795 s each on 16 vCPUs (Intel Xeon)."]}